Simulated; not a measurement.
{"property": "how strain changes a hop's barrier", "host": "hexagonal La2O3", "formula": "La2O3", "defect": "Zr on a site of La paired with a vacancy of La", "symbol": "Zr_La–v_La", "method": "Plane-wave PAW DFT, in a supercell of 120 sites with one k-point away from Γ, Gaussian smearing of 0.01 eV and no symmetry, at 0 K and without vibrations, dispersion or spin–orbit coupling. The starts are the lowest form and the highest saddle of the lowest path for long-range travel that a search with elastic bands had found in r²SCAN, without strain and with an older build. That path keeps the vacancy within 5.6 Å of the guest. r²SCAN relaxed the atoms to 0.005 eV/Å without strain, and to 0.01 at each strain of the series. The saddle, to twice those forces, came from a minimum-mode search that tested its curvature and order once but not its ends, and was mostly followed by relaxations across that mode and our own Newton steps along it. HSE06 and PBEsol each moved the atoms again, without strain. Each method has its own lattice and elastic constants, and its cutoff's middle is 570 eV in r²SCAN, 510 eV in HSE06 and 510 eV in PBEsol. Each relaxed cell was searched for lower electronic states. A strained one starts from the unstrained structure and magnetic order, so another form may come lower under strain. Dipoles come from the stress less the perfect supercell's, averaged over the defect's own symmetry. Charged formation energies have Kumagai and Oba's correction, with r²SCAN's static permittivity and its slope in the strain. Their dipoles take the band edge's own slope, in place of the program's estimated offset. A barrier is a plain difference of energies.", "known_error": "This kind missed its check against measurements. The main methods missed five measured migration volumes, all small, by 93% of their mean size on average. Only one was in a host with a gap, germanium, where r²SCAN has the right sign but over twice the size. No saddle's anisotropy was checked. A migration volume can depend on the supercell's size, mostly in oxides and Ge. In r²SCAN a larger supercell changed 13 of 77 migration volumes by over 10% and 0.5 Å³, with a median of 19% among those. Ten of them were among the 32 in oxides, and two among the five in Ge.", "definitions": "Strain and stress are positive in tension. The conventional cell's a lies along x and its b in the plane of x and y, and tensors are listed as xx, yy, zz, yz, xz and xy. The elastic dipole is minus the formation energy's slope in the strain, with the atoms' chemical potentials fixed. The relaxation volume is that energy's slope in the pressure, where 1 Å³ is 6.24 meV/GPa. It's the crystal's change of volume at a fixed number of sites. An atom's listed neighbours are only its nearest, and may leave out bonds that are over about a tenth longer. So these volumes and the series leave out the new site that a vacancy's atom may take elsewhere, which its formation volume and enthalpy would include. A charged defect's values depend on where its electrons go, and have the Fermi level tied to the valence band's top unless they name the conduction band. Where a strain splits either edge, dipoles and slopes take its mean. In this host two valleys of the valence band's top are nearly level, so its slope is a blend of theirs. The barrier is the saddle's energy over the lowest form's, which needn't lie beside it, and leaves out the defect's formation. The migration dipole is the saddle's less the mean over the lowest form's orientations, and a positive migration volume means that pressure raises the barrier. Under biaxial strain the crystal is a film on the named plane with a free face, and under uniaxial stress a bar along the named direction with free sides, both by linear elasticity. Slopes are for the printed orientation under each equivalent plane or direction. The series takes at each sign the one that lowers the energy most, as if the defect could turn, and does so for the form and the saddle separately, so it gives the easiest copy of this hop, which needn't be enough for long-range travel. The barrier's slopes hold only while a strain splits the lowest form's orientations by less than kT.", "notes": ["Another form lay within 0.15 eV of the lowest, and could fall below it under strain.", "This charge needn't be the stable one at a given Fermi level.", "Without strain, one such path runs only within one plane, or any equivalent one, and the search found none as low that spreads further.", "The series has no value for the saddle at a biaxial strain of -2%, since the search left this saddle."], "host_crystal": {"space_group": "P-3m1", "a_b_c_Å": {"r²SCAN": [3.935, 3.935, 6.127], "HSE06": [3.919, 3.919, 6.139], "PBEsol": [3.906, 3.906, 6.041]}, "volume_per_atom_Å3": {"r²SCAN": 16.43, "HSE06": 16.33, "PBEsol": 15.97}, "bulk_modulus_GPa": {"r²SCAN": 116, "HSE06": 117, "PBEsol": 117}, "elastic_constants_in_r²SCAN_GPa": {"C11": 212, "C12": 127, "C13": 85, "C14": 31, "C24": -31, "C33": 134, "C44": 64, "C56": 31, "C66": 43}, "band_gap_eV": {"r²SCAN": 4.23, "HSE06": 5.28, "PBEsol": 3.77}, "gap_under_pressure_meV_per_GPa": {"r²SCAN": 1.8, "HSE06": 5.2, "PBEsol": 2.1}}, "lowest_form": {"charge": -2, "net_spin_μB": 0, "structure_in_r²SCAN": {"point_group_within_0.1_Å": "m", "in_words": "One Zr has 5 O at 2.01 to 2.22 Å, and lies 0.31 Å from a site of La, which in the perfect crystal has 7 neighbours at a mean 2.53 Å. A site of La, which in the perfect crystal has 7 neighbours at a mean 2.53 Å, is empty, with 3 O at 2.47 to 2.57 Å, 3 O at 3.03 to 3.06 Å and 1 O at 3.26 Å from its middle. The host's other largest moves are O by 0.91 Å, O by 0.48 Å, O by 0.38 Å and O by 0.38 Å.", "nearest_atoms_Å": ["Zr 0.00 -1.24 -1.44", "O 0.00 -1.18 0.57", "O 0.00 0.76 -1.79", "O -1.89 -2.03 -1.08", "O 1.89 -2.03 -1.08", "O 0.00 -2.90 -2.92", "O -2.03 2.41 0.68", "O 2.03 2.41 0.68", "O 2.20 -0.11 3.04", "O -2.20 -0.11 3.04", "O 0.00 3.82 3.08", "O -2.30 0.05 -3.35", "O 2.30 0.05 -3.35"]}, "Bader_charges_and_volumes_in_r²SCAN": "Zr +2.55 e and 11.9 Å³; the perfect host's La +2.09 e and 18.8 Å³; the perfect host's O -1.39 e and 14.8 Å³", "elastic_dipole_eV": {"r²SCAN": [2.4, -4.6, -2.1, 1.3, 0.0, 0.0], "HSE06": [3.0, -4.0, 0.7, 1.5, 0.0, 0.0], "PBEsol": [-0.2, -6.2, -0.1, 1.4, 0.0, 0.0]}, "relaxation_volume_Å3": {"r²SCAN": -2.4, "HSE06": 0.3, "PBEsol": -1.6}, "relaxation_volume_with_the_Fermi_level_at_the_conduction_band_Å3": {"r²SCAN": -3.0, "HSE06": -1.4, "PBEsol": -2.3}}, "saddle": {"charge": -2, "net_spin_μB": 0, "structure_in_r²SCAN": {"point_group_within_0.1_Å": "2", "in_words": "One Zr lies between the sites, with 4 O at 1.97 to 2.02 Å. One O has 1 Zr at 2.02 Å, 2 La at 2.38 to 2.48 Å and 1 La at 2.68 Å, and lies 0.82 Å from a site of O, which in the perfect crystal has 4 neighbours at a mean 2.39 Å. A site of La, which in the perfect crystal has 7 neighbours at a mean 2.53 Å, is empty, with 1 O at 1.97 Å, 1 O at 2.14 Å, 1 O at 2.29 Å, 3 O at 3.01 to 3.11 Å and 1 O at 3.27 Å from its middle. A site of La, which in the perfect crystal has 7 neighbours at a mean 2.53 Å, is empty, with 1 O at 1.96 Å, 1 O at 2.13 Å, 1 O at 2.29 Å, 3 O at 3.02 to 3.11 Å and 1 O at 3.26 Å from its middle. The host's other largest moves are O by 0.97 Å, O by 0.97 Å, O by 0.83 Å and O by 0.43 Å.", "nearest_atoms_Å": ["O -0.14 -0.74 1.28", "Zr 0.30 0.25 -0.43", "O 1.54 1.70 0.07", "O 1.54 -1.21 -0.93", "O -0.14 1.24 -2.13", "O -1.95 -1.89 -1.11", "O -1.95 2.38 0.26", "La -2.13 -2.04 1.21", "La 1.96 -2.05 1.35", "La -0.12 -0.79 3.96", "O -2.43 0.28 2.84", "O 2.27 0.22 2.78", "O -0.01 3.98 2.67", "O -0.01 -3.48 -3.52", "O 2.27 0.27 -3.63", "O -2.43 0.22 -3.69"]}, "Bader_charges_and_volumes_in_r²SCAN": "Zr +2.51 e and 12.9 Å³; O -1.36 e and 15.3 Å³", "elastic_dipole_eV": {"r²SCAN": [5.3, 1.9, 4.9, -0.9, 0.0, 0.0], "HSE06": [7.2, 3.9, 7.3, -0.6, 0.0, 0.0], "PBEsol": [3.2, 0.5, 7.9, -0.8, 0.0, 0.0]}, "relaxation_volume_Å3": {"r²SCAN": 6.2, "HSE06": 9.1, "PBEsol": 7.9}, "relaxation_volume_with_the_Fermi_level_at_the_conduction_band_Å3": {"r²SCAN": 5.6, "HSE06": 7.4, "PBEsol": 7.3}}, "hop": {"largest_moves_between_its_ends": "Zr by (0.0, 2.7, 2.6) Å, O by (0.0, 0.7, 1.0) Å and O by (0.0, 0.7, 1.0) Å", "barrier_eV": {"r²SCAN": 1.81, "HSE06": 1.78, "PBEsol": 1.84}, "migration_dipole_eV": {"r²SCAN": [6.4, 3.0, 7.1, -0.9, 0.0, 0.0], "HSE06": [7.7, 4.4, 6.7, -0.6, 0.0, 0.0], "PBEsol": [6.4, 3.7, 8.1, -0.8, 0.0, 0.0]}, "migration_volume_Å3": {"r²SCAN": 8.6, "HSE06": 8.8, "PBEsol": 9.6}, "slopes_of_the_barrier": {"meV_per_%_of_biaxial_strain": {"(0 0 1)": {"r²SCAN": -4, "HSE06": -41, "PBEsol": 3}}, "meV_per_%_of_strain_under_uniaxial_stress": {"[1 0 0]": {"r²SCAN": -35, "HSE06": -40, "PBEsol": -27}, "[1 1 0], [0 1 0]": {"r²SCAN": 16, "HSE06": 10, "PBEsol": 14}}}, "classical_rates_with_an_assumed_prefactor_of_1e13_per_s": {"at_400_°C": {"log10_of_hops_per_s": {"r²SCAN": -0.6, "HSE06": -0.3, "PBEsol": -0.8}, "factor_at_1_GPa_of_pressure": {"r²SCAN": 0.4, "HSE06": 0.39, "PBEsol": 0.36}, "range_of_the_methods_in_decades": 0.5}}}, "agreement_of_the_methods": "Each of the defect's volumes and slopes has 3 methods. Of the 8 that aren't close to zero, they differ on the sign of 2 (the volume of the lowest form and the biaxial slope for the barrier on (0 0 1)), and their range is a median 37% of the largest size.", "series_in_r²SCAN": {"hydrostatic_pressure": {"volume_change_%": [-1.5, 0.0, 1.5], "pressure_GPa": [1.79, 0.0, -1.68], "lowest_form": {"mean_distance_from_Zr_to_its_5_nearest_O_Å": [2.082, 2.083, 2.085], "mean_distance_from_an_empty_site_of_La_to_its_neighbours_Å": [2.81, 2.843, 2.876]}, "saddle": {"mean_distance_from_Zr_to_its_4_nearest_O_Å": [1.998, 1.999, 2.0], "mean_distance_from_an_empty_site_of_La_to_its_neighbours_less_any_that_has_left_its_site_Å": [2.672, 2.698, 2.723]}, "barrier_eV": [1.906, 1.812, 1.719]}, "biaxial_strain_on_(0 0 1)": {"strain_%": [-2.0, -1.0, 0.0, 1.0, 2.0], "stress_GPa": [-5.02, -2.41, 0.0, 2.2, 4.2], "volume_change_per_unit_strain": 0.73, "lowest_form": {"mean_distance_from_Zr_to_its_5_nearest_O_Å": [2.074, 2.079, 2.083, 2.087, 2.091], "mean_distance_from_an_empty_site_of_La_to_its_neighbours_Å": [2.805, 2.824, 2.843, 2.864, 2.886]}, "saddle": {"mean_distance_from_Zr_to_its_4_nearest_O_Å": [null, 2.014, 1.999, 1.994, 1.992], "mean_distance_from_an_empty_site_of_La_to_its_neighbours_less_any_that_has_left_its_site_Å": [null, 2.673, 2.698, 2.718, 2.735]}, "barrier_eV": [null, 1.765, 1.812, 1.767, 1.658]}, "uniaxial_stress_along_[1 0 0]_unless_another_is_named": {"strain_%": [-1.0, 0.0, 1.0], "stress_GPa": [-0.89, 0.0, 0.87], "volume_change_per_unit_strain": 0.14, "lowest_form": {"direction": ["[1 1 0]", null, "[1 0 0]"], "mean_distance_from_Zr_to_its_5_nearest_O_Å": [2.081, 2.083, 2.081], "mean_distance_from_an_empty_site_of_La_to_its_neighbours_Å": [2.839, 2.843, 2.847]}, "saddle": {"direction": ["[1 1 0]", null, "[1 0 0]"], "mean_distance_from_Zr_to_its_4_nearest_O_Å": [2.002, 1.999, 1.998], "mean_distance_from_an_empty_site_of_La_to_its_neighbours_less_any_that_has_left_its_site_Å": [2.697, 2.698, 2.708]}, "barrier_eV": [1.808, 1.812, 1.821]}}, "run_times": ["r²SCAN relaxation and search for lower states of the perfect supercell, in the DFT code (120 atoms): 177 s on 8 vCPUs (AMD EPYC).", "r²SCAN relaxation and search for lower states, in the DFT code (119 atoms): 412 s on 8 vCPUs (Intel Xeon).", "r²SCAN relaxations and searches for lower states under strain of the perfect supercell, in the DFT code, 4 runs (120 atoms): 315 to 698 s each on 8 vCPUs (AMD EPYC).", "r²SCAN relaxations and searches for lower states under strain, in the DFT code (119 atoms): 6,627 s on 8 vCPUs (Intel Xeon).", "r²SCAN saddle search and search for lower states, in the DFT code (119 atoms): 1,406 s on 8 vCPUs (Intel Xeon).", "r²SCAN saddle searches and searches for lower states under strain, in the DFT code (119 atoms): 6,155 s on 8 vCPUs (Intel Xeon).", "HSE06 relaxation and search for lower states of the perfect supercell, in the DFT code (120 atoms): 48 s on one H200.", "HSE06 relaxation and search for lower states, in the DFT code (119 atoms): 1,914 s on 16 vCPUs (AMD EPYC 9755).", "HSE06 saddle search and search for lower states, in the DFT code (119 atoms): 1,508 s on 16 vCPUs (Intel Xeon 6975P-C).", "PBEsol relaxation and search for lower states of the perfect supercell, in the DFT code (120 atoms): 154 s on 8 vCPUs (AMD EPYC).", "PBEsol relaxation and search for lower states, in the DFT code (119 atoms): 162 s on 8 vCPUs (AMD EPYC).", "PBEsol saddle search and search for lower states, in the DFT code (119 atoms): 184 s on 8 vCPUs (Intel Xeon)."]}